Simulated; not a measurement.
{"formula": "FeTi3Te6", "space_group": "R-3", "property": "electric field gradients and quadrupole couplings", "method": {"name": "r²SCAN", "program": "dft", "known_error": "In our tests on 74 crystals, none a known magnet or with a U, 83 quadrupole couplings lay typically 10% from the measured ones, but small ones can be far off, and in four salts with nearly degenerate d orbitals Fe's Mössbauer splittings were mostly 1.6 to 3 times too large."}, "notes": ["The gradients are for atoms at rest. Vzz is the tensor's principal value of largest size. A coupling is the size of eQVzz/h, for the isotope's tabulated quadrupole moment Q (Stone, IAEA, INDC(NDS)-0833, 2021). A site's number counts its element's sites in the structure's order.", "Spin–orbit coupling is left out, which can move the gradients at and beside Te. In our tests it moved some heavy elements' by next to nothing, and Bi's in Bi₂Se₃ by over half.", "The gradients are those of the magnetic state, whose order, uneven filling of the orbitals or slight distortion can give a site a gradient or an asymmetry that the structure's symmetry forbids. Where it makes a site's atoms differ, the largest is given. An NQR line leaves out the hyperfine field of that order, which would split it.", "The remaining notes are on the crystal's structure and ground state.", "r²SCAN can give a metal moments that are too large, or that the real one lacks, and can choose the wrong order.", "r²SCAN puts the magnetic metals Cr, Fe and Co too low in energy beside many of their compounds, so this crystal's energy above the hull may be too high."], "caution": "Some of these results are doubtful; see the notes after them.", "values": {"sites": {"Fe": {"Vzz_1e21_V_per_m2": -4.04, "asymmetry": 0.0}, "Ti1": {"Vzz_1e21_V_per_m2": -1.91, "asymmetry": 0.0, "Vzz_axis": "along c", "isotope": "49Ti", "quadrupole_coupling_size_MHz": 11.4, "highest_NQR_line_MHz": 2.44}, "Ti2": {"Vzz_1e21_V_per_m2": -2.75, "asymmetry": 0.0, "Vzz_axis": "along c (towards a neighbouring Fe)", "isotope": "49Ti", "quadrupole_coupling_size_MHz": 16.4, "highest_NQR_line_MHz": 3.52}, "Te": {"Vzz_1e21_V_per_m2": 9.05, "asymmetry": 0.22}}}, "structure": {"cell": {"a": 6.788, "c": 19.05}, "sites": [["Fe", "3a", 0, 0, 0], ["Ti", "3b", 0, 0, 0.5], ["Ti", "6c", 0, 0, 0.1613], ["Te", "18f", 0.0022, 0.342, 0.9195]], "relaxed_in": "r²SCAN", "starting_structure": "a guess, made by putting other elements into a known structure and scaling its cell"}, "ground_state": {"method": "r²SCAN", "program": "dft", "energy_above_hull_meV_per_atom": 62, "magnetic_order": "ferrimagnetic"}, "notes_on_the_results": {"notes": ["At Fe and Te, a coarser mesh of k-points may change the gradient by up to a quarter, or by 0.04 × 10²¹ V/m² where it is small."]}, "run_times": {"this_property": ["r²SCAN single point with electric field gradients, 2 runs (10 atoms, spin-polarised): 78 s (800 k-points) and 2.5 min (12×12×12 k-mesh) on 16 vCPUs (AMD EPYC)."]}}